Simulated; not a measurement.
{"formula": "TiC", "space_group": "Fm-3m", "property": "surface energy and work function", "of": {"face": "(1 1 0)", "termination": "half a plane of TiC, with TiC at 1.53 Å beneath it as cut"}, "method": {"name": "r²SCAN on a slab", "program": "dft", "known_error": "In our r²SCAN tests, work functions were 0.2 eV too low on average and up to 0.7 (37 faces of 16 crystals), and five elements' mean surface energies within 21% of measurement; compounds' are untested."}, "notes": ["The surface stress is rough: in our test on one face of a metal, it went from 0.8 to 1.9 N/m with the mesh and the thickness.", "The cut leaves half of one plane on each side, and a face that ends in a whole plane can have very different values.", "The cut breaks 52.9 Ti–Ti (3.06 Å) and 30.2 Ti–C (2.16 Å) bonds per nm², for the two new faces together.", "The slab is bare and stoichiometric. A learned potential (PET-OMat) chose its cut and starting positions, from which r²SCAN relaxed it. A reconstruction may have been missed, and no other thickness was tried."], "values": {"surface_energy_J_per_m2": 2.83, "work_function_eV": 4.18, "tensile_surface_stress_averaged_over_directions_N_per_m": 1.0, "outer_atoms_move_out_from_slab_middle_A": {"Ti": -0.19, "C": -0.13}}, "measured": ["Measured on TiC (Fm-3m): mean surface energy 1.19 J/m² (polycrystal).", "Measured on TiC (Fm-3m): mean surface energy 1.19 J/m² (face).", "Measured: work function 3.7 eV ((110) face)."], "structure": {"cell": {"a": 4.328}, "sites": [["Ti", "4a", 0, 0, 0], ["C", "4b", 0.5, 0.5, 0.5]], "relaxed_in": "r²SCAN", "starting_structure": "a measured one from the Crystallography Open Database", "slab": {"atoms": 40, "thickness_A": 15.3, "surface_cell": {"a": 4.33, "b": 6.12, "gamma": 90.0}}}, "ground_state": {"method": "r²SCAN", "program": "dft", "energy_above_hull_meV_per_atom": 0, "magnetic_order": "none"}, "notes_on_the_results": {"notes": ["Another cut of this face gives 3.9 J/m²."]}, "run_times": {"this_property": ["The learned potential PET-OMat, first guess at the structure, which DFT may not use (2 atoms): 8 s on 4 vCPUs (AMD EPYC).", "The learned potential PET-OMat, screening and relaxations of candidate slabs, 3 runs (at most 112 atoms): from 22 s (1 face) to 38 s (7 faces) on 16 vCPUs (AMD EPYC), summing to 83 s.", "r²SCAN relaxation in a fixed cell, 5 runs (cell with vacuum): from 9 s (14 atoms, 144 k-points, 4 steps) to 85 s (40 atoms, 54 k-points, 5 steps) on 16 vCPUs, summing to 4.4 min.", "r²SCAN single point, 5 runs: from 15 s (2 atoms, 9,720 k-points) to 29 s (4 atoms, 5,148 k-points) on 4 vCPUs (AMD EPYC), summing to 1.8 min.", "r²SCAN single point, 4 runs (cell with vacuum): from 11 s (20 atoms, 234 k-points) to 50 s (40 atoms, 117 k-points) on 16 vCPUs, summing to 2.1 min.", "Together these used 2.2 vCPU-hours.", "These runs were for 5 cuts of its faces together."]}}